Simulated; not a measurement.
{"formula": "MgPdCuAu", "space_group": "Pmmm", "property": "plasma frequency and Fermi velocity", "method": {"name": "r²SCAN", "program": "The DFT code and BoltzTraP2 26.3.1", "known_error": "In our tests on 28 metals, its plasma frequencies missed the measured ones by 13% in the median and were mostly too high, most of all in the magnets Fe and FeSn, at 1.7 and 2.6 times the measured."}, "notes": ["BoltzTraP2 interpolated the bands from 1368 irreducible k-points. The sums over the Fermi surface are at 300 K, without spin–orbit coupling. The plasma frequency is Drude's, unscreened. All electrons are taken to have one mean free path λ, which isn't calculated. Correlations that make electrons heavier are left out."], "structure": {"cell": {"a": 3.717, "b": 3.95, "c": 4.057}, "sites": [["Mg", "1a", 0, 0, 0], ["Pd", "1f", 0.5, 0.5, 0], ["Cu", "1g", 0, 0.5, 0.5], ["Au", "1d", 0.5, 0, 0.5]], "relaxed_in": "r²SCAN", "starting_structure": "a calculated one from the Alexandria database"}, "values": {"plasma_frequency_eV": 5.71, "rms_fermi_velocity_1e5_m_per_s": 9.84, "resistivity_times_mean_free_path_1e-16_ohm_m2": 15.8, "lowest_plasma_frequency_eV": 4.7, "highest_plasma_frequency_eV": 6.24, "resistivity_times_mean_free_path_along_best_axis_1e-16_ohm_m2": 13.3, "resistivity_times_mean_free_path_along_worst_axis_1e-16_ohm_m2": 22.0}, "ground_state": {"method": "r²SCAN", "program": "dft", "energy_above_hull_meV_per_atom": 0, "magnetic_order": "none"}, "notes_on_the_results": {"notes": ["The plasma frequency is 6.24 eV along a, 6.06 along b and 4.70 along c, with a root mean square of 5.71. On their own k-mesh, these sums have 0.19 states per eV and atom at the Fermi level.", "The resistivity times λ is 13.3 × 10⁻¹⁶ Ω m² along a, 14.4 along b and 22.0 along c, with a harmonic mean of 15.8."]}, "run_times": {"this_property": ["r²SCAN single point with band energies, 4 runs (4 atoms, 700 k-points): from 10 s (bands at 205 k-points) to 18 s (bands at 320 k-points) on 4 vCPUs (AMD EPYC), summing to 59 s.", "r²SCAN single point with band energies (4 atoms, 700 k-points, bands at 1,368 k-points): 12 s on 16 vCPUs (AMD EPYC).", "BoltzTraP2, band interpolation and Boltzmann transport, 3 runs (4 atoms, 3 bands): from 7 s (205 irreducible k-points) to 15 s (1,368 irreducible k-points) on 4 vCPUs (AMD EPYC), summing to 31 s.", "Together these used 9.2 vCPU-minutes."]}}